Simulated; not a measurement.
{"material": "amorphous SiO₂/largely crystalline HfO₂ with an oxide layer of 50% Sm and 50% Te", "family": "dipole layers between amorphous silica and largely crystalline hafnia", "design": {"dopant": "Sm", "codopant": "Te", "share": 50}, "added_cations_1e14_per_cm2": {"Sm": 3.63, "Te": 3.63}, "method": "Learned potentials made this structure. NEP89 quenched the two films, and PET-MAD relaxed them, and then, with every mass set to 25 u, melted the middle of the stack at 5000 K, held it at 3200 K for 4.5 ps, cooled it to 1400 K in 9 ps and then to 100 K, and relaxed it. r²SCAN in our DFT code at 500 eV (PAW, Γ point, dipole correction) then relaxed it for up to 12 steps, towards 0.12 eV/Å. Atoms tagged 0 stayed where the potentials put them, and those tagged 2 moved as one body. The undoped stacks' and crystalline oxides' values were calculated beforehand in our DFT code, with the same PAW files. A threshold shift is the vacuum step of a blank, which is the same stack with a layer of HfO₂, less this stack's. The learned potential is poor for open 4f shells, so it melted Y in place of Sm, and only the DFT relaxation tells the two apart. There Sm is trivalent, with its 4f electrons held in the core, so their levels are left out of the gap.", "check_against_measurements": "This method missed its check: for six elements, differences between mean shifts were 0.32 V off, where 0.25 was allowed and predicting no change gives 0.44. That supports a large change's direction, and not its size. The other quantities are unchecked. No measured shift was compared for Sm. No measured shift was compared for Te.", "limits": "There is no silicon channel, gate metal or fixed charge, and the layer was put at the interface by hand. The potentials have no explicit long-range electrostatics. PET-MAD's energies favour large dipoles more than r²SCAN's do, so it probably exaggerates differences between layers. The slab's free faces can set its gap. The melt's height is fixed by an assumed volume for each oxide, which the added thickness mostly repeats.", "note": "This is one small glass. Its step scatters from glass to glass by 0.6 to 1.2 V, depending on the layer, so only the mean of many is a prediction. A state's shares are as our DFT code divides it among the atoms, and another division would give other shares.", "caution": "Some of these results are doubtful; see the notes after them.", "zero_of_the_shifts": "The blank only adds HfO₂ to HfO₂, which should shift nothing, yet its vacuum step lies 0.26 ± 0.05 V from that of the stack with no layer, for an unknown cause. So the zero of these shifts is unsure by about that much, and those from the blank were mostly more negative than the measured ones.", "threshold_shift_of_all_cells_V": {"mean": -0.492, "standard_error": 0.078, "cells": 128, "mean_from_the_stack_with_no_layer": -0.228}, "r2SCAN": {"vacuum_step_hafnia_less_silica_eV": 0.222, "slab_gap_eV": 2.413, "highest_filled_state_shares": {"O": 0.95, "Si": 0.0, "Hf": 0.05, "Sm": 0.0, "Te": 0.0}, "lowest_empty_state_shares": {"O": 0.43, "Si": 0.04, "Hf": 0.0, "Sm": 0.04, "Te": 0.49}, "threshold_shift_V": -1.912, "largest_force_left_eV_per_angstrom": 0.377, "dopants": {"Sm": {"effective_coordination_number": 5.5, "oxygen_bond_angstrom": 2.317, "share_of_its_oxygens_on_Si": 0.19, "share_of_its_oxygens_on_Hf": 0.67}, "Te": {"effective_coordination_number": 3.45, "oxygen_bond_angstrom": 1.925, "share_of_its_oxygens_on_Si": 0.33, "share_of_its_oxygens_on_Hf": 0.47}}, "Si_O_Si_bridges": 44, "oxygens_on_one_Si": 8, "O_O_bonds": 0}, "structure_from_the_learned_potentials": {"cell_angstrom": [10.5, 10.5, 30.0], "elements": "O O O O O O O O O Si O O Si Si O Si Si Si O O O O O O O Si O O O O O Si O O O O O O O O O O Si Si Si O Si O O O Si O O O Si Si O O Si Si Si O Si O Si Si O O Si O Si Si O Hf O O O O O O O Hf Hf O O O Hf Hf O Hf O O O Hf Hf O Hf O O O Hf O O O O O O Hf O O O O Hf O O Hf O Hf Hf O O O O Hf O Hf O O O O O Hf O Hf Hf O Hf Hf O Hf O Hf O O O O Sm O O O O O Te Sm O O O Te O O Sm Sm Te O O Te", "tags": "1001000100101011101011011101100011011110001100100000001011101111101100002221211212211121211222111111121212112122211111221221121112222212212221221111111111111111111111", "positions_angstrom": [[2.493, 2.647, 10.469], [7.977, 2.748, 7.1], [0.426, 9.484, 7.682], [1.531, 8.576, 10.97], [2.584, 2.646, 5.972], [4.185, 0.449, 6.433], [9.515, 9.741, 5.495], [1.607, 5.733, 10.094], [2.039, 4.202, 7.999], [7.746, 1.691, 8.295], [0.028, 9.996, 12.55], [6.371, 1.012, 7.838], [2.478, 1.223, 9.701], [0.568, 9.525, 6.056], [5.838, 6.457, 10.82], [5.337, 5.138, 9.92], [1.609, 5.711, 11.697], [9.56, 9.828, 8.47], [6.381, 10.255, 10.558], [1.297, 8.131, 5.558], [8.65, 6.162, 10.316], [3.92, 0.533, 9.98], [8.597, 4.931, 5.858], [8.227, 9.79, 13.932], [7.489, 2.097, 9.844], [2.333, 2.814, 12.096], [0.085, 3.268, 6.47], [8.933, 7.767, 12.478], [6.477, 7.912, 13.233], [8.351, 9.051, 7.714], [9.152, 0.88, 8.3], [5.559, 10.349, 7.091], [3.769, 2.411, 12.777], [0.051, 5.825, 12.171], [2.138, 6.81, 7.734], [1.195, 0.514, 10.358], [9.7, 9.392, 10.022], [6.168, 1.851, 12.109], [2.214, 4.403, 12.348], [9.245, 4.48, 8.442], [2.243, 1.184, 8.125], [7.773, 6.522, 7.809], [9.032, 6.286, 11.867], [2.925, 8.35, 11.751], [9.147, 3.828, 6.934], [1.614, 5.299, 5.676], [5.201, 3.062, 12.462], [8.038, 7.598, 5.473], [1.598, 0.23, 5.723], [6.657, 4.666, 9.069], [1.607, 3.85, 6.48], [4.051, 5.562, 8.992], [10.165, 6.702, 6.838], [6.602, 9.758, 5.952], [7.144, 1.111, 11.088], [1.216, 6.734, 6.399], [1.204, 2.066, 12.886], [0.114, 1.992, 16.919], [4.956, 9.788, 9.891], [2.69, 1.112, 6.555], [8.031, 8.212, 13.767], [2.736, 6.796, 12.215], [9.281, 0.326, 13.213], [4.212, 8.64, 10.812], [0.439, 9.765, 11.002], [8.066, 5.465, 8.99], [5.061, 4.082, 11.152], [8.515, 0.905, 11.909], [8.619, 6.443, 6.437], [5.19, 9.317, 8.323], [2.451, 5.576, 8.747], [8.099, 9.102, 6.102], [5.43, 3.87, 22.71], [3.96, 7.371, 24.097], [2.665, 2.124, 24.472], [4.492, 0.852, 19.926], [5.107, 9.121, 24.523], [6.908, 5.672, 20.796], [5.22, 5.128, 17.012], [7.96, 3.872, 22.52], [7.095, 3.846, 18.846], [6.547, 5.621, 23.001], [1.296, 2.124, 22.997], [4.58, 4.042, 19.347], [2.85, 6.017, 18.065], [10.096, 7.349, 19.028], [1.297, 9.123, 22.995], [3.411, 4.1, 17.533], [10.358, 2.121, 24.524], [5.68, 2.349, 19.293], [0.065, 5.853, 16.914], [2.666, 9.126, 24.47], [2.664, 5.627, 24.471], [3.96, 0.371, 24.1], [0.442, 2.113, 19.068], [6.852, 2.186, 20.902], [8.365, 3.92, 20.437], [7.709, 6.756, 18.586], [6.851, 0.546, 18.788], [7.792, 5.463, 12.653], [5.438, 9.536, 19.32], [2.71, 7.373, 22.513], [6.584, 0.771, 15.63], [5.105, 5.62, 24.523], [9.385, 2.215, 20.534], [7.914, 5.624, 24.476], [8.13, 2.669, 16.54], [8.987, 7.081, 17.018], [0.18, 3.873, 22.711], [9.131, 9.149, 20.415], [0.181, 7.373, 22.71], [10.358, 9.122, 24.523], [9.211, 7.372, 24.103], [1.506, 1.923, 20.829], [1.538, 8.476, 17.573], [5.943, 5.636, 18.885], [9.728, 3.917, 18.515], [0.2, 9.32, 18.894], [3.959, 3.87, 24.101], [7.96, 0.372, 22.518], [1.823, 3.6, 18.634], [7.916, 2.124, 24.478], [7.962, 7.371, 22.518], [2.588, 0.228, 20.423], [9.658, 5.485, 20.692], [6.548, 2.123, 23.003], [6.646, 9.221, 20.839], [9.515, 0.537, 18.758], [9.395, 9.043, 17.118], [2.71, 0.373, 22.514], [5.432, 0.373, 22.711], [9.213, 0.371, 24.101], [0.181, 0.372, 22.707], [1.295, 5.624, 22.997], [3.377, 7.919, 17.714], [5.107, 2.121, 24.527], [6.548, 9.122, 23.0], [8.206, 0.441, 20.378], [5.434, 7.371, 22.71], [9.21, 3.872, 24.104], [7.916, 9.125, 24.476], [8.545, 7.194, 20.442], [2.708, 3.873, 22.516], [10.357, 5.623, 24.525], [2.155, 10.439, 15.393], [4.772, 9.813, 17.269], [1.346, 1.925, 15.041], [3.499, 9.048, 19.482], [1.233, 9.277, 20.783], [8.33, 7.46, 15.118], [3.023, 9.176, 13.155], [9.708, 1.18, 14.494], [9.624, 3.911, 16.53], [0.825, 5.58, 18.957], [4.99, 2.31, 17.24], [5.78, 3.877, 13.73], [5.266, 7.535, 18.657], [5.97, 6.143, 12.722], [3.507, 7.962, 15.621], [1.578, 0.458, 18.692], [8.733, 0.563, 16.524], [6.431, 3.789, 15.864], [2.009, 8.706, 14.787], [2.804, 3.309, 15.864], [8.103, 5.174, 16.359], [4.792, 0.731, 16.038]]}, "structure_after_r2SCAN": {"cell_angstrom": [10.5, 10.5, 30.0], "elements": "O O O O O O O O O Si O O Si Si O Si Si Si O O O O O O O Si O O O O O Si O O O O O O O O O O Si Si Si O Si O O O Si O O O Si Si O O Si Si Si O Si O Si Si O O Si O Si Si O Hf O O O O O O O Hf Hf O O O Hf Hf O Hf O O O Hf Hf O Hf O O O Hf O O O O O O Hf O O O O Hf O O Hf O Hf Hf O O O O Hf O Hf O O O O O Hf O Hf Hf O Hf Hf O Hf O Hf O O O O Sm O O O O O Te Sm O O O Te O O Sm Sm Te O O Te", "tags": "1001000100101011101011011101100011011110001100100000001011101111101100002221211212211121211222111111121212112122211111221221121112222212212221221111111111111111111111", "positions_angstrom": [[2.352, 2.628, 10.403], [7.977, 2.748, 7.1], [0.426, 9.484, 7.682], [1.483, 8.503, 10.93], [2.584, 2.646, 5.972], [4.185, 0.449, 6.433], [9.515, 9.741, 5.495], [1.598, 5.714, 10.085], [2.039, 4.202, 7.999], [7.746, 1.691, 8.295], [0.011, 9.983, 12.53], [6.371, 1.012, 7.838], [2.438, 1.19, 9.698], [0.568, 9.525, 6.056], [5.606, 6.094, 11.055], [5.277, 4.97, 9.904], [1.613, 5.657, 11.689], [9.56, 9.828, 8.47], [6.349, 10.229, 10.513], [1.297, 8.131, 5.558], [8.613, 6.152, 10.341], [3.882, 0.511, 9.99], [8.597, 4.931, 5.858], [8.199, 9.782, 13.858], [7.449, 2.099, 9.828], [2.25, 2.778, 12.027], [0.085, 3.268, 6.47], [9.058, 7.682, 12.583], [6.54, 7.953, 12.773], [8.351, 9.051, 7.714], [9.152, 0.88, 8.3], [5.559, 10.349, 7.091], [3.684, 2.236, 12.622], [0.05, 5.687, 12.146], [2.138, 6.81, 7.734], [1.17, 0.435, 10.316], [9.668, 9.347, 10.006], [6.161, 1.767, 12.125], [2.3, 4.367, 12.303], [9.245, 4.48, 8.442], [2.243, 1.184, 8.125], [7.773, 6.522, 7.809], [9.039, 6.223, 11.901], [2.892, 8.301, 11.695], [9.147, 3.828, 6.934], [1.614, 5.299, 5.676], [5.072, 2.928, 12.179], [8.038, 7.598, 5.473], [1.598, 0.23, 5.723], [6.657, 4.666, 9.069], [1.607, 3.85, 6.48], [4.051, 5.562, 8.992], [10.165, 6.702, 6.838], [6.602, 9.758, 5.952], [7.109, 1.075, 11.044], [1.216, 6.734, 6.399], [1.051, 2.107, 12.768], [-0.06, 1.878, 16.786], [4.918, 9.766, 9.884], [2.69, 1.112, 6.555], [7.915, 8.221, 13.635], [2.704, 6.769, 12.216], [9.231, 0.328, 13.12], [4.176, 8.579, 10.745], [0.412, 9.704, 10.985], [8.066, 5.465, 8.99], [4.905, 3.64, 10.724], [8.515, 0.834, 11.768], [8.619, 6.443, 6.437], [5.19, 9.317, 8.323], [2.451, 5.576, 8.747], [8.099, 9.102, 6.102], [5.286, 3.767, 22.548], [3.816, 7.267, 23.936], [2.521, 2.02, 24.311], [4.39, 0.739, 19.813], [4.963, 9.017, 24.361], [6.728, 5.585, 20.647], [5.149, 4.964, 16.879], [7.816, 3.768, 22.358], [6.946, 3.757, 18.744], [6.403, 5.517, 22.839], [1.152, 2.02, 22.836], [4.416, 3.895, 19.218], [2.875, 5.873, 17.874], [9.746, 7.279, 18.816], [1.153, 9.019, 22.834], [3.332, 3.948, 17.391], [10.214, 2.017, 24.362], [5.564, 2.243, 19.185], [-0.14, 5.828, 16.665], [2.522, 9.022, 24.308], [2.52, 5.523, 24.31], [3.816, 0.267, 23.938], [0.303, 2.019, 18.886], [6.743, 2.058, 20.76], [8.254, 3.861, 20.298], [7.468, 6.636, 18.388], [6.747, 0.457, 18.606], [7.81, 5.406, 12.674], [5.33, 9.456, 19.143], [2.566, 7.269, 22.351], [6.275, 0.974, 15.329], [4.961, 5.516, 24.361], [9.256, 2.142, 20.344], [7.771, 5.52, 24.315], [7.98, 2.639, 16.469], [8.746, 7.002, 16.849], [0.036, 3.77, 22.549], [9.011, 9.065, 20.309], [0.037, 7.269, 22.548], [10.215, 9.019, 24.361], [9.067, 7.268, 23.941], [1.386, 1.836, 20.628], [1.38, 8.072, 17.671], [5.751, 5.521, 18.771], [9.598, 3.901, 18.327], [0.047, 9.193, 18.775], [3.815, 3.766, 23.939], [7.816, 0.269, 22.357], [1.653, 3.499, 18.33], [7.773, 2.021, 24.316], [7.818, 7.268, 22.357], [2.456, 0.134, 20.249], [9.466, 5.443, 20.535], [6.404, 2.019, 22.841], [6.525, 9.079, 20.652], [9.382, 0.414, 18.613], [9.339, 8.915, 16.882], [2.566, 0.269, 22.352], [5.288, 0.269, 22.549], [9.069, 0.267, 23.94], [0.038, 0.269, 22.545], [1.152, 5.52, 22.835], [3.296, 7.818, 17.557], [4.963, 2.018, 24.366], [6.404, 9.018, 22.838], [8.096, 0.356, 20.234], [5.29, 7.268, 22.548], [9.066, 3.768, 23.943], [7.772, 9.021, 24.314], [8.307, 7.124, 20.28], [2.564, 3.769, 22.354], [10.214, 5.519, 24.364], [1.791, 10.186, 15.344], [4.793, 9.672, 17.028], [1.268, 1.847, 14.982], [3.383, 9.016, 19.253], [1.125, 9.164, 20.606], [7.849, 7.485, 15.029], [2.94, 9.162, 13.079], [9.533, 1.285, 14.344], [9.457, 3.866, 16.374], [0.748, 5.656, 18.732], [4.788, 2.123, 17.191], [5.589, 3.996, 13.278], [5.101, 7.435, 18.541], [6.004, 6.099, 12.907], [3.336, 7.857, 15.473], [1.439, 0.336, 18.505], [8.527, 0.464, 16.372], [6.236, 3.612, 15.583], [1.849, 8.52, 14.594], [2.971, 3.165, 15.614], [7.953, 5.087, 16.054], [4.563, 0.666, 15.918]]}, "notes_on_the_results": {"known_limit": "Where our DFT code holds a lanthanide's 4f shell in the core, it uses pslibrary's PAW files with an added f projector. That projector was set by agreement with VASP, so a repeat in VASP isn't wholly independent. "}, "run_times": ["melt and quench of 2 cells with the learned potential PET-MAD, 64 runs (166 atoms): 2,149 to 7,914 s each on 4 vCPUs (AMD EPYC, Intel Xeon).", "r²SCAN relaxation in our DFT code, 128 runs (166 atoms): 129 to 959 s each on 16 vCPUs (AMD EPYC, Intel Xeon).", "HSE06 single point in our DFT code, 4 runs (166 atoms): 522 to 1,186 s each on 16 vCPUs (AMD EPYC, Intel Xeon)."]}